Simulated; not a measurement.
{"series": "added I, on bare Ru(10-10)", "what_changes": "the coverage", "about": "These values are gathered from the members' own records, and the series may have further members that aren't given here. A pair of members is compared in the methods that have both. The methods disagree on it if two put it in opposite orders, each by more than any stated margin, and it's otherwise too close to tell if one is within that margin. Signs are counted likewise. A percentage is null where the mean size is within the margin. Agreement between methods doesn't show that they're right.", "quantities": [{"quantity": "the mean energy of 1/2 I₂(g) → I(surface), in eV", "methods_and_checks": ["r²SCAN+rVV10, on the lowest structures that a search on learned potentials and DFT's relaxations found. A mean or a change counts from the starting surface. RPBE and rev-vdW-DF2 are single points on the r²SCAN+rVV10 structures and lattice, and of those only rev-vdW-DF2 has dispersion. The cell keeps the untreated lattice, so a modified layer can be strained. Energies have no zero-point, thermal or spin–orbit terms, and none is a barrier. Against measurements, r²SCAN+rVV10 overbound atoms on metals by a mean 12% of their bonds (28% for halogens), where RPBE erred by 5%, and its shifts of levels were off by 38%. Both missed our marks."], "members": [{"member": "1.1 per nm², or 1/8 for each (1×1) cell of the unreconstructed face", "note": "The added atoms lie on the surface, and break none of its back bonds. Its own record lists a doubt.", "r²SCAN+rVV10": -2.58, "RPBE": -1.9, "rev-vdW-DF2": -2.41}, {"member": "2.2 per nm², or 1/4 for each (1×1) cell of the unreconstructed face", "note": "The added atoms lie on the surface, and break none of its back bonds. Its own record lists a doubt.", "r²SCAN+rVV10": -2.64, "RPBE": -1.9, "rev-vdW-DF2": -2.44}, {"member": "4.4 per nm², or 1/2 for each (1×1) cell of the unreconstructed face", "note": "The added atoms lie on the surface, and break none of its back bonds. Its own record lists a doubt.", "r²SCAN+rVV10": -2.67, "RPBE": -1.9, "rev-vdW-DF2": -2.47}, {"member": "6.5 per nm², or 3/4 for each (1×1) cell of the unreconstructed face", "note": "The added atoms lie on the surface, and break none of its back bonds. Its own record lists a doubt.", "r²SCAN+rVV10": -2.51, "RPBE": -1.6, "rev-vdW-DF2": -2.29}, {"member": "8.7 per nm², or 1 for each (1×1) cell of the unreconstructed face", "note": "The added atoms lie on the surface, and break none of its back bonds. Its own record lists a doubt.", "r²SCAN+rVV10": -2.11, "RPBE": -1.22, "rev-vdW-DF2": -1.94}, {"member": "13.1 per nm², or 3/2 for each (1×1) cell of the unreconstructed face", "note": "Back bonds broken in the cell: 8. Added atoms that lie beneath a neighbour: 1. Atoms other than H, N, O, S and halogens that lie over 1.2 Å from the starting places that they best match: 1 Ru (up to 5.1 Å; 1 lifted by over 1.5 Å, and at most 4.8). Of the added I, 5 pairs lie only 3.24 to 3.33 Å apart, against 2.67 in I₂(g). That is beyond our limit for a bond, and they may be partly bonded or only crowded. Its own record lists a doubt.", "r²SCAN+rVV10": -1.36, "RPBE": -0.6, "rev-vdW-DF2": -1.21}], "agreement": {"margin": 0.03, "all methods": {"on_each_member's_sign": {"agree": 6, "disagree": 0}, "on_each_pair's_order": {"agree": 12, "disagree": 0, "too_close_to_tell": 3}}, "RPBE against r²SCAN+rVV10": {"on_each_member's_sign": {"agree": 6, "disagree": 0}, "on_each_pair's_order": {"agree": 12, "disagree": 0, "too_close_to_tell": 3}, "mean_difference": 0.792, "mean_absolute_difference_as_percent_of_the_mean_size": 34.2, "mean_absolute_difference_in_changes_between_members_as_percent_of_their_mean_size": 19.6}, "rev-vdW-DF2 against r²SCAN+rVV10": {"on_each_member's_sign": {"agree": 6, "disagree": 0}, "on_each_pair's_order": {"agree": 13, "disagree": 0, "too_close_to_tell": 2}, "mean_difference": 0.185, "mean_absolute_difference_as_percent_of_the_mean_size": 8.0, "mean_absolute_difference_in_changes_between_members_as_percent_of_their_mean_size": 5.7}}}, {"quantity": "the change of the work function, in eV", "methods_and_checks": [{"for": ["1.1 per nm², or 1/8 for each (1×1) cell of the unreconstructed face", "2.2 per nm², or 1/4 for each (1×1) cell of the unreconstructed face", "4.4 per nm², or 1/2 for each (1×1) cell of the unreconstructed face", "6.5 per nm², or 3/4 for each (1×1) cell of the unreconstructed face", "8.7 per nm², or 1 for each (1×1) cell of the unreconstructed face"], "about": "r²SCAN+rVV10, on the lowest structures that a search on learned potentials and DFT's relaxations found. A mean or a change counts from the starting surface. RPBE and rev-vdW-DF2 are single points on the r²SCAN+rVV10 structures and lattice, and of those only rev-vdW-DF2 has dispersion. The cell keeps the untreated lattice, so a modified layer can be strained. Energies have no zero-point, thermal or spin–orbit terms, and none is a barrier. Against measurements, r²SCAN+rVV10 overbound atoms on metals by a mean 12% of their bonds (28% for halogens), where RPBE erred by 5%, and its shifts of levels were off by 38%. Both missed our marks."}, {"for": ["13.1 per nm², or 3/2 for each (1×1) cell of the unreconstructed face"], "about": "r²SCAN+rVV10, on the lowest structures that a search on learned potentials and DFT's relaxations found. A mean or a change counts from the starting surface. RPBE and rev-vdW-DF2 are single points on the r²SCAN+rVV10 structures and lattice, and of those only rev-vdW-DF2 has dispersion. The cell keeps the untreated lattice, so a modified layer can be strained. Energies have no zero-point, thermal or spin–orbit terms, and none is a barrier. Against measurements, r²SCAN+rVV10 overbound atoms on metals by a mean 12% of their bonds (28% for halogens), where RPBE erred by 5%, and its shifts of levels were off by 38%. Both missed our marks. A rebuilt layer's shift of levels depends on the structure that its search ended in, which all the methods share. In 76 such layers a second search moved it by a mean 22% (0.24 eV) in r²SCAN+rVV10, and by up to 2 eV, with a change of sign. It moved 78 plain overlayers' shifts by a mean 4%, and seven of those by 0.05 to 0.5 eV."}], "members": [{"member": "1.1 per nm², or 1/8 for each (1×1) cell of the unreconstructed face", "note": "Its own record lists a doubt.", "r²SCAN+rVV10": -0.02, "RPBE": 0.01, "rev-vdW-DF2": -0.07}, {"member": "2.2 per nm², or 1/4 for each (1×1) cell of the unreconstructed face", "note": "Its own record lists a doubt.", "r²SCAN+rVV10": -0.04, "RPBE": -0.02, "rev-vdW-DF2": -0.13}, {"member": "4.4 per nm², or 1/2 for each (1×1) cell of the unreconstructed face", "note": "Its own record lists a doubt.", "r²SCAN+rVV10": -0.08, "RPBE": -0.04, "rev-vdW-DF2": -0.22}, {"member": "6.5 per nm², or 3/4 for each (1×1) cell of the unreconstructed face", "note": "Its own record lists a doubt.", "r²SCAN+rVV10": -0.6, "RPBE": -0.56, "rev-vdW-DF2": -0.71}, {"member": "8.7 per nm², or 1 for each (1×1) cell of the unreconstructed face", "note": "Its own record lists a doubt.", "r²SCAN+rVV10": 0.1, "RPBE": 0.08, "rev-vdW-DF2": -0.08}, {"member": "13.1 per nm², or 3/2 for each (1×1) cell of the unreconstructed face", "note": "Its own record lists a doubt.", "r²SCAN+rVV10": 0.91, "RPBE": 0.93, "rev-vdW-DF2": 0.75}], "agreement": {"margin": 0.03, "all methods": {"on_each_member's_sign": {"agree": 3, "disagree": 1, "too_close_to_tell": 2}, "on_each_pair's_order": {"agree": 12, "disagree": 0, "too_close_to_tell": 3}}, "RPBE against r²SCAN+rVV10": {"on_each_member's_sign": {"agree": 4, "disagree": 0, "too_close_to_tell": 2}, "on_each_pair's_order": {"agree": 13, "disagree": 0, "too_close_to_tell": 2}, "mean_difference": 0.0217, "mean_absolute_difference_as_percent_of_the_mean_size": 9.7, "mean_absolute_difference_in_changes_between_members_as_percent_of_their_mean_size": 4.6}, "rev-vdW-DF2 against r²SCAN+rVV10": {"on_each_member's_sign": {"agree": 4, "disagree": 1, "too_close_to_tell": 1}, "on_each_pair's_order": {"agree": 13, "disagree": 0, "too_close_to_tell": 2}, "mean_difference": -0.122, "mean_absolute_difference_as_percent_of_the_mean_size": 41.7, "mean_absolute_difference_in_changes_between_members_as_percent_of_their_mean_size": 11.0}}}, {"quantity": "the energy to take off Ru(g), in eV", "methods_and_checks": ["r²SCAN+rVV10. Each value is one local removal from the lowest structure that a search found, with ligands from within 5 Å. What stays behind was only relaxed, so a value is an upper bound, and can jump by several eV between members with the atom that was within reach and how well its hole heals. All the methods share those structures, so their agreement doesn't make such a jump a trend in etching. None has been checked against a measurement. RPBE and rev-vdW-DF2 are single points on the r²SCAN+rVV10 structures and lattice, and of those only rev-vdW-DF2 has dispersion. The cell keeps the untreated lattice, so a modified layer can be strained. Energies have no zero-point, thermal or spin–orbit terms, and none is a barrier."], "members": [{"member": "1.1 per nm², or 1/8 for each (1×1) cell of the unreconstructed face", "note": "Bonds cut: 8 Ru–Ru and 1 Ru–I. Its own record lists a doubt.", "r²SCAN+rVV10": 7.82, "RPBE": 7.11, "rev-vdW-DF2": 8.24}, {"member": "2.2 per nm², or 1/4 for each (1×1) cell of the unreconstructed face", "note": "Bonds cut: 8 Ru–Ru and 1 Ru–I. Its own record lists a doubt.", "r²SCAN+rVV10": 7.83, "RPBE": 7.06, "rev-vdW-DF2": 8.25}, {"member": "4.4 per nm², or 1/2 for each (1×1) cell of the unreconstructed face", "note": "Bonds cut: 8 Ru–Ru and 1 Ru–I. Its own record lists a doubt.", "r²SCAN+rVV10": 7.88, "RPBE": 7.11, "rev-vdW-DF2": 8.33}, {"member": "6.5 per nm², or 3/4 for each (1×1) cell of the unreconstructed face", "note": "Bonds cut: 8 Ru–Ru and 2 Ru–I. Its own record lists a doubt.", "r²SCAN+rVV10": 7.56, "RPBE": 6.66, "rev-vdW-DF2": 8.01}], "agreement": {"margin": 0.03, "all methods": {"on_each_member's_sign": {"agree": 4, "disagree": 0}, "on_each_pair's_order": {"agree": 4, "disagree": 0, "too_close_to_tell": 2}}, "RPBE against r²SCAN+rVV10": {"on_each_member's_sign": {"agree": 4, "disagree": 0}, "on_each_pair's_order": {"agree": 4, "disagree": 0, "too_close_to_tell": 2}, "mean_difference": -0.787, "mean_absolute_difference_as_percent_of_the_mean_size": 10.1, "mean_absolute_difference_in_changes_between_members_as_percent_of_their_mean_size": 58.8}, "rev-vdW-DF2 against r²SCAN+rVV10": {"on_each_member's_sign": {"agree": 4, "disagree": 0}, "on_each_pair's_order": {"agree": 5, "disagree": 0, "too_close_to_tell": 1}, "mean_difference": 0.435, "mean_absolute_difference_as_percent_of_the_mean_size": 5.6, "mean_absolute_difference_in_changes_between_members_as_percent_of_their_mean_size": 12.4}}}, {"quantity": "the energy to take off RuI₃(g), in eV", "methods_and_checks": ["r²SCAN+rVV10. Each value is one local removal from the lowest structure that a search found, with ligands from within 5 Å. What stays behind was only relaxed, so a value is an upper bound, and can jump by several eV between members with the atom that was within reach and how well its hole heals. All the methods share those structures, so their agreement doesn't make such a jump a trend in etching. None has been checked against a measurement. RPBE and rev-vdW-DF2 are single points on the r²SCAN+rVV10 structures and lattice, and of those only rev-vdW-DF2 has dispersion. The cell keeps the untreated lattice, so a modified layer can be strained. Energies have no zero-point, thermal or spin–orbit terms, and none is a barrier."], "members": [{"member": "4.4 per nm², or 1/2 for each (1×1) cell of the unreconstructed face", "note": "Bonds cut: 6 Ru–I and 10 Ru–Ru. It had none of its 3 ligands, and took 3 from other atoms. With the rest in its lowest known form it would be 10.39 eV in r²SCAN+rVV10, by a run with a doubt. Its own record lists a doubt.", "r²SCAN+rVV10": 10.85, "RPBE": 8.08, "rev-vdW-DF2": 10.59}, {"member": "6.5 per nm², or 3/4 for each (1×1) cell of the unreconstructed face", "note": "Bonds cut: 8 Ru–Ru and 7 Ru–I. It had 2 of its 3 ligands, and took 1 from other atoms. Its own record lists a doubt.", "r²SCAN+rVV10": 9.36, "RPBE": 5.98, "rev-vdW-DF2": 9.07}, {"member": "8.7 per nm², or 1 for each (1×1) cell of the unreconstructed face", "note": "Bonds cut: 8 Ru–Ru and 5 Ru–I. It had 1 of its 3 ligands, and took 2 from other atoms. Its own record lists a doubt.", "r²SCAN+rVV10": 6.2, "RPBE": 3.08, "rev-vdW-DF2": 6.33}], "agreement": {"margin": 0.03, "all methods": {"on_each_member's_sign": {"agree": 3, "disagree": 0}, "on_each_pair's_order": {"agree": 3, "disagree": 0}}, "RPBE against r²SCAN+rVV10": {"on_each_member's_sign": {"agree": 3, "disagree": 0}, "on_each_pair's_order": {"agree": 3, "disagree": 0}, "mean_difference": -3.09, "mean_absolute_difference_as_percent_of_the_mean_size": 35.1, "mean_absolute_difference_in_changes_between_members_as_percent_of_their_mean_size": 13.1}, "rev-vdW-DF2 against r²SCAN+rVV10": {"on_each_member's_sign": {"agree": 3, "disagree": 0}, "on_each_pair's_order": {"agree": 3, "disagree": 0}, "mean_difference": -0.14, "mean_absolute_difference_as_percent_of_the_mean_size": 2.6, "mean_absolute_difference_in_changes_between_members_as_percent_of_their_mean_size": 9.0}}}, {"quantity": "the energy to take off RuI₄(g), in eV", "methods_and_checks": ["r²SCAN+rVV10. Each value is one local removal from the lowest structure that a search found, with ligands from within 5 Å. What stays behind was only relaxed, so a value is an upper bound, and can jump by several eV between members with the atom that was within reach and how well its hole heals. All the methods share those structures, so their agreement doesn't make such a jump a trend in etching. None has been checked against a measurement. RPBE and rev-vdW-DF2 are single points on the r²SCAN+rVV10 structures and lattice, and of those only rev-vdW-DF2 has dispersion. The cell keeps the untreated lattice, so a modified layer can be strained. Energies have no zero-point, thermal or spin–orbit terms, and none is a barrier."], "members": [{"member": "4.4 per nm², or 1/2 for each (1×1) cell of the unreconstructed face", "note": "Bonds cut: 8 Ru–I and 10 Ru–Ru. It had none of its 4 ligands, and took 4 from other atoms. With the rest in its lowest known form it would be 11.87 eV in r²SCAN+rVV10, by a run with a doubt. Its own record lists a doubt.", "r²SCAN+rVV10": 12.45, "RPBE": 8.86, "rev-vdW-DF2": 11.6}, {"member": "6.5 per nm², or 3/4 for each (1×1) cell of the unreconstructed face", "note": "Bonds cut: 8 Ru–Ru and 10 Ru–I. It had 2 of its 4 ligands, and took 2 from other atoms. Its own record lists a doubt.", "r²SCAN+rVV10": 10.93, "RPBE": 6.71, "rev-vdW-DF2": 10.13}, {"member": "8.7 per nm², or 1 for each (1×1) cell of the unreconstructed face", "note": "Bonds cut: 8 Ru–Ru and 9 Ru–I. It had 1 of its 4 ligands, and took 3 from other atoms. With the rest in its lowest known form it would be 7.38 eV in r²SCAN+rVV10, by a run with a doubt. Its own record lists a doubt.", "r²SCAN+rVV10": 7.68, "RPBE": 3.69, "rev-vdW-DF2": 7.29}, {"member": "13.1 per nm², or 3/2 for each (1×1) cell of the unreconstructed face", "note": "Bonds cut: 1 Ru–I. It had 4 of its 4 ligands already. Its own record lists a doubt.", "r²SCAN+rVV10": 1.22, "RPBE": -0.78, "rev-vdW-DF2": 0.89}], "agreement": {"margin": 0.03, "all methods": {"on_each_member's_sign": {"agree": 3, "disagree": 1}, "on_each_pair's_order": {"agree": 6, "disagree": 0}}, "RPBE against r²SCAN+rVV10": {"on_each_member's_sign": {"agree": 3, "disagree": 1}, "on_each_pair's_order": {"agree": 6, "disagree": 0}, "mean_difference": -3.45, "mean_absolute_difference_as_percent_of_the_mean_size": 42.8, "mean_absolute_difference_in_changes_between_members_as_percent_of_their_mean_size": 19.1}, "rev-vdW-DF2 against r²SCAN+rVV10": {"on_each_member's_sign": {"agree": 4, "disagree": 0}, "on_each_pair's_order": {"agree": 6, "disagree": 0}, "mean_difference": -0.592, "mean_absolute_difference_as_percent_of_the_mean_size": 7.3, "mean_absolute_difference_in_changes_between_members_as_percent_of_their_mean_size": 5.3}}}]}